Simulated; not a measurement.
{"formula": "BiOCl", "space_group": "P4/nmm", "property": "the optical frequencies, with the atoms that move in each", "method": {"name": "lattice dynamics at Γ, starting from the crystal as relaxed in vdW-DF3-opt2", "program": "VASP 6.6.1", "run_in": "vdW-DF3-opt2", "as_run": ["VASP calculated the vibrations at Γ from displacements in vdW-DF3-opt2, for the relaxed crystal."], "in_general": "The harmonic frequencies at the zone centre of the primitive cell are calculated in the ground state's own method and magnetic order, for a metal or an insulator. They leave out the longitudinal shift, anharmonicity and the rest of the zone, so they can't show that a crystal is stable. Against 15 or more crystals' measurements, r²SCAN's and HSE06's highest frequency was typically 2 or 3% off, more if soft. Our DFT code gives the force constants, or VASP the forces on displaced atoms, from which our own scripts take them. The scripts impose the crystal's symmetry and the acoustic sum rule, and find the modes."}, "notes": ["VASP calculated the vibrations at Γ from displacements in vdW-DF3-opt2, for the relaxed crystal."], "values": {"lowest_optical_vibration_at_Γ_in_cm⁻¹": 70, "highest_vibration_at_Γ_without_the_longitudinal_shift_in_cm⁻¹": 464}, "structure": {"origin_choice": 2, "cell": {"a": 3.91, "c": 7.346}, "sites": [["Bi", "2c", 0.25, 0.25, 0.1725], ["O", "2a", 0.75, 0.25, 0], ["Cl", "2c", 0.25, 0.25, 0.6466]], "relaxed_in": "vdW-DF3-opt2", "starting_structure": "a measured one from the Crystallography Open Database"}, "notes_on_the_results": {"notes": ["Optical vibrations at Γ in cm⁻¹, each with the element that has the largest share of its kinetic energy: 70 (×2, 100% Bi), 90 (×2, 80% Cl), 129 (84% Cl), 144 (79% Bi), 149 (×2, 100% Cl), 194 (79% Cl), 287 (×2, 91% O), 388 (100% O), 438 (×2, 100% O), 464 (93% O). In a polar crystal these are the transverse frequencies.", "Each element's frequency in cm⁻¹, if one of its atoms moved in every primitive cell, all in step, with the other atoms held, as a root mean square over sites and directions: Bi 94, O 384 and Cl 142. That leaves out the forces between an atom and its own copies, the nearest 3.9 Å away, so an atom that moved alone could be far faster. The root mean square of all the frequencies at Γ, with the three acoustic ones as zero, is 243 cm⁻¹."]}, "run_times": {"this_calculation": ["VASP, vdW-DF3-opt2 forces in one displaced cell for Γ phonons, 8 runs (6 atoms, 128 k-points): 44 to 70 s each on 16 vCPUs, summing to 7.5 min."]}}